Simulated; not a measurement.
{"formula": "CePa3Se8", "space_group": "R-3m", "property": "electric field gradients and quadrupole couplings", "method": {"name": "r²SCAN+rVV10", "program": "dft", "known_error": "In our tests on 74 crystals, none a known magnet or with a U, 83 quadrupole couplings lay typically 10% from the measured ones, but small ones can be far off, and in four salts with nearly degenerate d orbitals Fe's Mössbauer splittings were mostly 1.6 to 3 times too large."}, "notes": ["Spin–orbit coupling is left out, which can move the gradients at and beside Ce and Pa. In our tests it moved some heavy elements' by next to nothing, and Bi's in Bi₂Se₃ by over half.", "The gradients are those of the magnetic state, whose order, uneven filling of the orbitals or slight distortion can give a site a gradient or an asymmetry that the structure's symmetry forbids.", "The remaining notes are on the crystal's structure and ground state.", "Few compounds of Pa have been made, so a missing competing phase is likelier than usual.", "r²SCAN leaves the 4f electron of trivalent Ce at the Fermi level, which can make an insulator a metal. A partly filled 4f shell has several states in r²SCAN, and a calculation can end in one that is up to 0.1 eV per atom above the lowest.", "A partly filled 5f shell has several states in r²SCAN, and a calculation can end in one that is up to 0.1 eV per atom above the lowest, with another gap and another ranking of the magnetic orders.", "r²SCAN puts the filled 5f levels of protactinium too high and the empty ones too low, which can close a gap, and then makes its magnetic order unreliable.", "r²SCAN+rVV10 can give a metal moments that are too large, or that the real one lacks, and can choose the wrong order."], "caution": "Some of these results are doubtful; see the notes after them.", "values": {"sites": null}, "structure": {"cell": {"a": 4.87, "c": 47.203}, "sites": [["Ce", "3a", 0, 0, 0], ["Pa", "3b", 0, 0, 0.5], ["Pa", "6c", 0, 0, 0.2497], ["Se", "6c", 0, 0, 0.0665], ["Se", "6c", 0, 0, 0.1871], ["Se", "6c", 0, 0, 0.3094], ["Se", "6c", 0, 0, 0.4376]], "relaxed_in": "r²SCAN+rVV10", "starting_structure": "a calculated one, made by putting other elements into a structure from the Materials Project or the Crystallography Open Database and relaxing it with the learned potential PET-OMat"}, "ground_state": {"method": "r²SCAN+rVV10", "program": "dft", "energy_above_hull_meV_per_atom": 46, "magnetic_order": "ferromagnetic"}, "notes_on_the_results": {"notes": ["The gradients are for atoms at rest. Vzz is the tensor's principal value of largest size, in 10²¹ V/m², and η its asymmetry. A site's number counts its element's sites in the structure's order. None is given as a value, since a gradient at Se didn't settle.", "At Se1, Vzz = −1.69 along c (towards a neighbouring Ce) and η = 0.37.", "At Se2, Vzz = −0.24 at 16° to its shortest bond (to Pa) and η = 0.88. A coarser mesh of k-points changes it by 23%.", "The gradient at Se3 didn't settle, since its Vzz of about +0.41 changes by 0.11 on a coarser mesh of k-points.", "At Se4, Vzz = −0.55 at 78° to its shortest bond (to Pa) and η = 0.44. A coarser mesh of k-points changes it by 13%.", "By Löwdin's projections, Se1's p orbital along the axis of Vzz holds 1.52 electrons, and the two across it 1.46 each on average; Se2's p orbital along the axis of Vzz holds 1.48 electrons, and the two across it 1.48 each on average; Se4's p orbital along the axis of Vzz holds 1.48 electrons, and the two across it 1.47 each on average. These counts move charge from anions to cations, so they compare only between sites with like neighbours, and to about 0.03 electron. In our tests an imbalance of under 0.2 electron followed the gradient poorly.", "Vzz at other sites: Ce +3.62, Pa1 −5.50 (with η = 0.90, so of unsure sign), Pa2 −5.56. Vzz at Ce and Pa is unsure, since the f shell may be partly filled, and this calculation can't be relied on for which of its orbitals are filled.", "At another element's site that isn't called unsure, a coarser mesh of k-points may change the gradient by up to a quarter, or by 0.04 × 10²¹ V/m² where it is small.", "The remaining notes are on the crystal's structure and ground state.", "The ground state's moments on protactinium are the spins alone, without the orbital moments that spin–orbit coupling brings. The real moments on protactinium, and their order, may be quite different, or they may vanish.", "A distortion to a lower symmetry strains the crystal by up to 0.4% and shifts atoms by up to 0.01 Å, which is averaged out in the structure that is given.", "Spin–orbit coupling takes the ground state's density of states at the Fermi level from 0.46 to 0.74 per eV per atom. So large a change may come from a sharp peak, and is then unreliable."]}, "run_times": {"this_property": ["r²SCAN+rVV10 single point with electric field gradients, 2 runs (12 atoms, spin-polarised): 16 min (648 k-points) and 39 min (300 k-points) on 16 vCPUs (Intel Xeon).", "r²SCAN+rVV10 single point (12 atoms, 300 k-points, spin-polarised): 12 min on 16 vCPUs (AMD EPYC).", "Together these used 18 vCPU-hours."]}}